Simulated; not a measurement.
{"formula": "PbAc2Br2", "space_group": "R-3m", "property": "Bader charges", "method": {"name": "r²SCAN+rVV10, with Bader's analysis of the density", "program": "our DFT code", "known_error": "In our tests on over 100 crystals, our DFT code's and VASP's mean charges of an element differed by 0.01 e in the median, and by about 0.3 e at most, in perchlorates, where our DFT code's match a calculation with all the electrons."}, "notes": ["A Bader charge is not an oxidation state: in a salt it's usually smaller, and in an alloy it also counts how the atoms share the space.", "Our own script averages the atoms' charges, and gives any maximum of the density on a bond between two like atoms of a non-metal or metalloid to those atoms.", "The values leave out spin–orbit coupling.", "The remaining notes are on the crystal's structure and ground state.", "The ground state's two gaps alone don't show whether spin–orbit coupling has inverted the bands.", "Without spin–orbit coupling, the gap in r²SCAN+rVV10 of a compound of Pb, Bi or Po can be far wider than the real one, as it is in PbTe and Bi₂Te₃.", "With spin–orbit coupling a gap in r²SCAN+rVV10 is usually too narrow, unless the bands are inverted, so it needn't be nearer the real one than the gap without."], "structure": {"cell": {"a": 4.778, "c": 29.721}, "sites": [["Pb", "3a", 0, 0, 0], ["Ac", "6c", 0, 0, 0.3962], ["Br", "6c", 0, 0, 0.2139]], "relaxed_in": "r²SCAN+rVV10", "starting_structure": "a calculated one from the Alexandria database"}, "values": {"mean_charges_e": {"Pb": -2.04, "Ac": 1.83, "Br": -0.81}, "mean_basin_volumes_Å3": {"Pb": 49.8, "Ac": 29.3, "Br": 43.1}}, "ground_state": {"method": "r²SCAN+rVV10", "program": "our DFT code", "energy_above_hull_meV_per_atom": 50, "magnetic_order": "none"}, "run_times": {"this_property": ["Our DFT code, r²SCAN+rVV10 single point with Bader charges (5 atoms, 242 k-points): 16 s on 4 vCPUs (AMD EPYC)."]}}